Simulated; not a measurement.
{"formula": "YPt2ZnGa2", "space_group": "P-3m1", "property": "optical response and colour of a metal", "method": {"name": "r²SCAN", "program": "dft", "known_error": "In our tests on 21 metals, its reflectance near 633 nm missed the measured one by 4 percentage points in the median, but by 19 to 28 in copper, TiN and AuAl₂, and in an earlier test by 38 in VN."}, "notes": ["The spectrum is that of independent particles, without local fields or spin–orbit coupling. The free electrons' damping isn't calculated, but taken as 0.1 eV. The transitions between bands are smeared by 0.1 eV, and their lifetimes, which would smooth peaks and dips, are left out.", "A reflectance is a flat surface's at normal incidence, and the colour is that of its mirror reflection in daylight. They and ε are means over polarisations. The film is free-standing and has that mean ε, and the sunlight is AM1.5G. The sphere is far smaller than the wavelength, and a value for a range is a mean over photon energy. The dip is the lowest clear local minimum from 390 to 750 nm, and its place is only rough.", "The lowest plasmon is taken as the first energy at which ε₁ rises through zero with an ε₂ under 2, or under 5 if that zero is sharp. The strongest peak of energy loss can lie far higher. Over 8 eV ε₁ often grazes zero, so the plasmon can be many eV wide, and another zero could have counted. Its energy hasn't been tested against measurement."], "values": {"unscreened_plasma_energy_of_free_electrons_eV": 6.05, "least_unscreened_plasma_energy_over_polarisations_eV": 4.62, "polarisation_of_plasmon_and_onset": "across c", "lowest_plasmon_eV": 14.5, "interband_onset_eV": null, "reflectance_percent": {"450 nm": 41, "550 nm": 54, "633 nm": 67, "650 nm": 69}, "permittivity_at_633_nm": {"ε1": -7.7, "ε2": 9.5}, "dip_in_reflectance": {"wavelength_nm": 490, "reflectance_percent": 39}, "interband_ε2": {"0.5 eV": 86, "0.75 eV": 47, "1 eV": 21, "1.25 eV": 13, "1.5 eV": 14, "2 eV": 8.8, "3 eV": 9.4, "5 eV": 7.4}, "plasmonic_quality_−ε1/ε2_at_633_nm": 0.81, "colour_CIELAB": {"L*": 78, "a*": 8, "b*": 14, "C*": 16}, "sunlight_absorbed_by_an_opaque_piece_percent": 34, "daylight_through_a_10_nm_film_percent": 42, "width_of_hyperbolic_range_eV": 0.0, "absorption_of_a_small_sphere_in_water_um2_per_um3": {"400 to 700 nm": 24, "700 to 1350 nm": 4.1}, "mean_interband_ε2_from_800_to_2500_nm": 31}, "structure": {"cell": {"a": 4.321, "c": 6.528}, "sites": [["Y", "1a", 0, 0, 0], ["Pt", "2d", "1/3", "2/3", 0.2915], ["Zn", "1b", 0, 0, 0.5], ["Ga", "2d", "1/3", "2/3", 0.7042]], "relaxed_in": "r²SCAN", "starting_structure": "a calculated one from the Alexandria database"}, "ground_state": {"method": "r²SCAN", "program": "dft", "energy_above_hull_meV_per_atom": 43, "magnetic_order": "none"}, "notes_on_the_results": {"notes": ["The free electrons' plasma energy is 6.05 eV (6.6 across c and 4.6 along c). The plasmon is given for light polarised across c, where the crystal conducts best. That polarisation's ε₁ first rises through zero at 2.53 eV, but with an ε₂ of 7.2 that is too damped to count as a plasmon. The lowest zero that is sharp, or has little loss, is the plasmon at 14.50 eV.", "Up to 8 eV, the mean ε₂ of the transitions between bands has local peaks of 11 at 3.7 eV and 6.2 at 7.0 eV. For light polarised across c, the ε₂ of the transitions between bands is already over 1 at 0.3 eV, the lowest energy that is looked at, so no onset is given. A clear window, in which it stays under 1 just above the plasmon, is looked for only where the plasmon lies under 5 eV.", "At 633 nm, by axis, ε is −10 + 6.8i across c and −2.7 + 15i along c. Depending on the polarisation, it reflects 73% across c and 53% along c, a contrast of 21 points by the unrounded values.", "Between 0.5 and 5 eV, a small sphere of it in water absorbs with its most prominent peak at 2.32 eV, where its cross-section for each volume is 34 μm² per μm³ and ε is −2.8 + 5.8i for the polarisation that absorbs most. By 5 eV that cross-section has risen further, to 64. The sphere's plasmon needs ε₁ near −3.5 and a small ε₂.", "From 2.70 eV to 3.98 eV, ε₁ is negative for one polarisation and positive for another, and that is the widest of several such stretches. But to count as hyperbolic it has to be larger in size than ε₂ in both, and no such range is 0.05 eV wide. Within that stretch it comes nearest at 3.44 eV, where ε is 3.0 + 11i across c and −2.5 + 9.3i along c."]}, "run_times": {"this_property": ["r²SCAN single point with independent-particle optics (6 atoms, 700 k-points, 91 bands, k·p interpolation between the k-points): 59 s on 4 vCPUs (AMD EPYC)."]}}